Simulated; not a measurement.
{"material": "amorphous B₆₆N₂₆C₈ at 3.087 g/cm³", "nominal_atomic_percent": {"B": 66.0, "C": 8.0, "N": 26.0}, "how_its_cells_were_made": "Learned potentials (NEPs) cooled 6 melts of about 100 atoms (starting temperature 4000 to 4700 K) at 9 to 160 K/ps, at the stated density. Of several coolings of each, the amorphous one of lowest energy was annealed by the learned potential PET-MAD. The amorphous ones were 6 from NEP89. VASP, in r²SCAN+rVV10 without spin, then relaxed each glass's atoms at 0 K. Springs hindered gas molecules from forming while it was hot. The density is an input. So fast a quench leaves far more dangling bonds than a real film has, and the composition may really crystallise or unmix.", "cell": "Number 6 of 6. One cell's values scatter about the glass's.", "atoms_in_the_cell": {"B": 66, "C": 8, "N": 26}, "structure": {"method": "A learned potential's quench, last relaxed in r²SCAN+rVV10 by our DFT code.", "cubic_cell_side_angstrom": 8.579, "positions_angstrom": {"B": [[1.4, 8.08, 0.49], [5.66, 5.66, 4.9], [4.73, 6.97, 5.48], [7.7, 7.03, 7.21], [2.71, 1.76, 7.42], [0.43, 5.91, 7.26], [3.97, 5.75, 4.56], [5.86, 2.83, 0.44], [2.59, 0.05, 5.25], [7.41, 6.12, 5.64], [7.12, 8.48, 7.57], [7.48, 3.81, 7.19], [1.48, 3.9, 7.46], [1.3, 6.42, 0.53], [5.1, 6.0, 7.98], [2.95, 6.06, 6.92], [5.32, 6.42, 2.1], [3.34, 6.17, 2.73], [7.82, 4.67, 1.0], [1.74, 3.82, 3.35], [7.46, 1.25, 1.06], [0.15, 1.77, 7.47], [1.44, 1.05, 1.03], [0.35, 4.35, 5.28], [0.07, 0.02, 7.09], [3.95, 4.26, 8.14], [6.18, 0.76, 0.04], [4.21, 2.4, 6.8], [4.22, 3.69, 2.25], [2.48, 3.14, 1.18], [4.68, 8.46, 3.31], [4.36, 7.51, 0.36], [2.41, 5.37, 1.36], [4.01, 1.26, 1.16], [4.14, 8.54, 7.24], [6.27, 7.27, 4.69], [8.28, 6.07, 0.25], [1.15, 4.36, 0.5], [2.88, 7.86, 2.64], [7.28, 8.19, 5.83], [6.45, 1.25, 6.78], [3.13, 4.29, 5.47], [2.43, 5.98, 4.2], [6.1, 1.94, 3.1], [7.87, 2.78, 5.16], [1.29, 6.68, 5.15], [3.54, 7.47, 4.39], [4.78, 5.12, 3.07], [4.23, 1.79, 4.97], [1.62, 2.32, 5.35], [5.74, 3.73, 5.05], [0.19, 5.95, 3.18], [1.32, 8.19, 3.18], [0.22, 1.72, 3.21], [5.77, 0.36, 5.27], [7.37, 8.21, 2.68], [1.62, 7.99, 7.33], [6.98, 7.34, 0.3], [6.35, 5.83, 3.22], [0.04, 7.4, 1.2], [2.9, 7.04, 1.07], [0.43, 3.2, 1.32], [2.69, 1.56, 3.15], [5.71, 4.48, 7.59], [7.74, 3.84, 3.41], [0.17, 0.34, 5.33]], "C": [[6.36, 4.77, 6.08], [1.76, 5.35, 2.91], [7.55, 5.11, 2.61], [4.94, 1.03, 6.37], [6.06, 7.53, 3.06], [2.9, 4.57, 7.06], [4.29, 6.91, 7.03], [5.64, 6.66, 0.67]], "N": [[2.72, 1.84, 0.48], [5.28, 1.08, 4.05], [0.06, 5.81, 4.79], [7.41, 1.16, 2.58], [0.34, 3.14, 2.83], [4.74, 0.38, 0.19], [0.12, 1.87, 0.51], [2.84, 2.99, 2.69], [6.66, 3.03, 4.09], [2.78, 1.45, 4.7], [5.19, 2.51, 1.79], [4.94, 3.18, 7.86], [0.06, 7.44, 2.72], [0.22, 4.5, 6.82], [3.48, 4.29, 0.96], [7.48, 2.41, 6.65], [4.37, 3.24, 5.34], [1.43, 2.39, 6.93], [6.86, 3.92, 0.05], [1.2, 8.13, 4.73], [2.71, 0.28, 6.88], [1.63, 6.63, 6.65], [1.76, 3.75, 4.87], [1.35, 1.03, 2.62], [0.25, 1.71, 4.74], [3.66, 0.57, 2.43]]}}, "density": {"method": "It's an input.", "g_per_cm3": 3.09}, "pressure": {"method": "The static pressure at that density, in r²SCAN+rVV10 by our DFT code.", "known_error": "It was within 1.5 GPa of VASP's in 19 films. It depends on the quench, and isn't a prediction of a deposited film's stress.", "caution": "Some of these results are doubtful; see the notes after them.", "gpa": 14.1, "notes_on_the_results": {"caution": ["At this density the quenched network is strongly compressed, so the values below aren't those of a film that is free of stress."]}}, "thermal_conductivity": {"method": "Calculated by the harmonic theory of Allen and Feldman, in r²SCAN+rVV10 without spin, by our plane-wave PAW DFT code. That relaxed the cell's atoms again at its volume, to 0.003 eV/Å, and found its force constants by perturbation theory, at 500 eV and the k-point (¼, ¼, ¼). They were interpolated to 4×4×4 wavevectors. The long-ranged forces of the Born charges are left out in this cell, and the levels there are smeared by 0.05 eV. A mode's diffusivity sums its couplings to the others by the heat flux, and we gave that sum's delta function a Gaussian's standard deviation of 2.5 meV, which is four spacings of the lower half of the modes. The modes have Bose–Einstein statistics, and the structure is frozen at every temperature. Anharmonicity, the long free paths of sound waves, any electrons' heat and a film's interfaces are left out.", "known_error": "It failed its check, and can read far too low. For 17 films of silicon nitride, silicon and carbon at room temperature, it gave a median 0.7 of the measured value, and 0.4 to 1.0 for eight in ten. It told them apart no better than one constant does. Hydrogenated silicon came out at a third of the measured value, and a bulk diamond-like carbon at under a tenth. Three carbon films read 0.8 to 1.5 at room temperature, and 0.4 to 0.9 at 100 K.", "cautions": ["Some of these results are doubtful; see the notes after them."], "at_300_k_w_per_m_k": 2.33, "along_x_y_and_z_at_300_k_w_per_m_k": [2.45, 2.31, 2.22], "by_temperature_w_per_m_k": {"100 K": 0.508, "150 K": 1.01, "200 K": 1.51, "250 K": 1.96, "300 K": 2.33, "400 K": 2.86, "500 K": 3.2, "600 K": 3.42}, "notes_on_the_results": {"cautions": ["In this cell, halving or doubling the Gaussian changes the value at 300 K by 13%.", "In this cell, halving or doubling the Gaussian changes the value at 100 K by 39%.", "Its response to a field was very uneven, or off by over 10% by the program's estimate, so it was run again without the field."]}}, "run_times": ["r²SCAN+rVV10 relaxation, perturbation theory with a field and Allen–Feldman sums in our DFT code (100 atoms): 371 s on 16 vCPUs (AMD EPYC).", "r²SCAN+rVV10 relaxation, perturbation theory and Allen–Feldman sums in our DFT code (100 atoms): 235 s on 16 vCPUs (AMD EPYC)."]}